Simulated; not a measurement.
{"formula": "BaCaMnS3", "space_group": "Pnma", "property": "relaxed structure and formation energy", "method": {"name": "r²SCAN", "program": "dft", "known_error": "On compounds other than oxides and halides in our tests, it missed measured formation enthalpies by 0.06 eV per atom and volumes by 1.6% on average. Its competing phases and elements may have used any of our builds. Put on one zero, their energies agreed within 0.13 meV per atom in nine of ten, but about one magnetic run in fifty ended in another state."}, "notes": ["A learned potential took the relaxation's first steps, and DFT finished it. No distortion of lower symmetry was looked for, except any that an order of spins or orbitals brings, so the crystal may be unstable against one.", "The hull is built from a list of measured and predicted phases of these elements, in the same method. Most of those were relaxed by a learned potential and then loosely by DFT, which in a few left the potential's cell as it was.", "In our tests the cohesive energies of 22 transition metals missed by 0.4 eV per atom on average, and a compound carries its elements' errors in proportion.", "A label such as S1 counts that element's sites, in the structure's order.", "The formation energy is relative to bcc Ba, fcc Ca, antiferromagnetic δ-Mn (lower in r²SCAN than its usual form) and orthorhombic S₈.", "Our list of phases has no other structure of this formula, so none was compared.", "Its gap is called direct or indirect in the zone of the magnetic cell, which is twice as large as the crystal's primitive cell and folds its bands.", "r²SCAN can choose the wrong magnetic order, or give one to a crystal that really has none."], "caution": "Some of these results are doubtful; see the notes after them.", "values": {"formation_energy_eV_per_atom": -1.958, "energy_above_hull_meV_per_atom": 69, "cohesive_energy_eV_per_atom": 4.66, "band_gap_eV": 1.83, "gap_is_direct": true, "least_direct_gap_eV": 1.83, "density_g_per_cm3": 3.72, "volume_Å3_per_atom": 24.46, "magnetic_order": "antiferromagnetic", "kind_of_order_is_decided_in_this_method": true, "net_moment_μB_per_formula_unit": 0.0, "dimensions_of_bonding": 3, "is_polar": false, "nearest_neighbours_Å": {"Mn–S": 2.35, "Ca–S": 3.0, "Ba–S": 3.11}, "neighbours": {"Ba": "7 S at 3.11 to 3.39 Å", "Ca": "7 S (2 at 3.00, 3 at 3.01 and 2 at 3.09 Å)", "Mn": "4 S (2 at 2.35 and 2 at 2.39 Å) [MnS₄ tetrahedron, angles 101 to 115°]", "S1": "2 Mn at 2.39 Å (115° apart), 1 Ca at 3.01 Å and 3 Ba (2 at 3.18 and 1 at 3.39 Å)", "S2": "1 Mn at 2.35 Å, 4 Ca (2 at 3.00 and 2 at 3.01 Å) and 1 Ba at 3.21 Å", "S3": "1 Mn at 2.35 Å, 2 Ca at 3.09 Å and 3 Ba (1 at 3.11 and 2 at 3.12 Å)"}, "shortest_distances_of_other_pairs_Å": {"Ca–Mn": 3.53, "Ba–Mn": 3.75}, "lowest_mixture_of_other_formulas": [{"formula": "BaMnS2", "space_group": "Pnma", "share_of_atoms": 0.667, "formation_energy_eV_per_atom": -1.811, "structure_is_from": "the Materials Project"}, {"formula": "CaS", "space_group": "Fm-3m", "share_of_atoms": 0.333, "formation_energy_eV_per_atom": -2.461, "structure_is_from": "the Materials Project"}], "energy_above_that_mixture_meV_per_atom": 69}, "structure": {"cell": {"a": 8.547, "b": 4.029, "c": 17.048}, "sites": [["Ba", "4c", 0.2361, 0.25, 0.0406], ["Ca", "4c", 0.0755, 0.25, 0.7782], ["Mn", "4c", 0.1291, 0.25, 0.3619], ["S", "4c", 0.0061, 0.25, 0.6052], ["S", "4c", 0.1852, 0.25, 0.227], ["S", "4c", 0.3835, 0.25, 0.4141]], "relaxed_in": "r²SCAN", "before_relaxation": {"source": "a calculated one from the Open Quantum Materials Database", "space_group": "Pnma", "cell": {"a": 8.524, "b": 4.068, "c": 17.048}, "sites": [["Ba", "4c", 0.2378, 0.25, 0.0396], ["Ca", "4c", 0.0777, 0.25, 0.7765], ["Mn", "4c", 0.13, 0.25, 0.361], ["S", "4c", 0.0077, 0.25, 0.6062], ["S", "4c", 0.1827, 0.25, 0.2269], ["S", "4c", 0.3823, 0.25, 0.4133]]}}, "notes_on_the_results": {"notes": ["Through its 7 S, Ba shares edges with 6 Ba, 5 Ca and 3 Mn, and corners with 3 Ca and 4 Mn. Through its 7 S, Ca shares faces with 2 Ca, edges with 5 Ba, 2 Ca and 4 Mn, and corners with 3 Ba and 4 Ca. Through its 4 S, Mn shares edges with 3 Ba and 4 Ca, and corners with 4 Ba and 2 Mn (Mn–S–Mn 115°).", "Without a U, the gap in r²SCAN of a compound with moments on an open d shell can be several times too narrow."]}, "run_times": {"relaxation_and_ground_state": ["The learned potential PET-OMat, first guess at the structure, which DFT may not use (24 atoms): 9 s on 4 vCPUs (AMD EPYC).", "r²SCAN single point, 7 runs (24 atoms, spin-polarised): from 33 s (16 k-points) to 43 s (16 k-points, light settings) on 4 vCPUs (Intel Xeon), summing to 4.4 min.", "r²SCAN single point, 8 runs (spin-polarised): from 14 s (48 atoms, 8 k-points, light settings) to 30 s (48 atoms, 48 k-points) on 16 vCPUs, summing to 2.5 min.", "r²SCAN relaxation, 2 runs (spin-polarised): 15 s (24 atoms, 16 k-points, 6 steps) and 20 s (48 atoms, 8 k-points, 5 steps) on 16 vCPUs (AMD EPYC).", "r²SCAN single point with band energies, 2 runs (48 atoms, 48 k-points, spin-polarised): 59 s (bands at 5 k-points) and 2.5 min (bands at 34 k-points) on 16 vCPUs.", "Together these used 2.1 vCPU-hours."]}}